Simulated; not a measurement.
{"series": "a molecule that passivates one dangling bond and frees an H atom (at H159, a dangling bond on Ga, backed by three N) in a stack of Al₂O₃ on Al₀.₂₅Ga₀.₇₅N(0001), by the molecule", "what_changes": "the molecule", "about": "These values are gathered from the members' own records, and the series may have further members that aren't given here. A pair of members is compared in the methods that have both. The methods disagree on it if two put it in opposite orders, each by more than any stated margin, and it's otherwise too close to tell if one is within that margin. Signs are counted likewise. A percentage is null where the mean size is within the margin. Agreement between methods doesn't show that they're right.", "quantities": [{"quantity": "the barrier from the start, in eV", "methods_and_checks": ["Plane-wave PAW DFT, with waves that fade out about a cutoff of 510 eV and end at 561, the one k-point (¼, ¼, ¼) and 0.01 eV of Gaussian smearing. A learned potential proposed each route, and r²SCAN and HSE06 each relaxed its ends and its elastic band, unless a member's note says otherwise. The other hybrids are single points on HSE06's path, and the other functionals on r²SCAN's. Each member has its own lowest route, so the partner atoms can differ, as well as what the series changes. A route has a start and an end. Each is this route's own local minimum, with the reactants or the products side by side, and their lowest form can lie well under it. A site alone was relaxed once from the clean stack's structure, with no search for lower forms. Against 10 measured activation energies of H₂'s reaction with dangling bonds and of the H's loss, with zero-point terms, HSE06 was 0.35 eV off on average (16% of their size). That missed our marks, but beat predicting no change between like cases. The others' mean misses were: HISS 0.36 eV (17%), r²SCAN 0.39 eV (18%). At the Si and Ge of a channel, its barriers counted from H₂ in the gas were on average 0.33 eV too low (21%), and its energies to free an H atom 0.48 eV too high (18%). Some of the measured barriers count from H₂ dissolved in the oxide, which could move that first error by 0.1 eV (6%) either way. Those are all in Si, SiGe, SiC or SiO₂, and no other material's, passivant's or step's energy was checked. On Al₂O₃ on Al₀.₂₅Ga₀.₇₅N(0001): The disorder of so small a cell leaves a built-in field of about 0.6 V/nm in the film, in HSE06, which shifts its levels with depth. The Al₂O₃ has partly ordered, following the crystal, with its O in five planes, so it is no true glass, though its band edges are taken as the glass's."], "members": [{"member": "HCl", "note": "In r²SCAN the H that is given off ends bonded to Ga136, and not as a free atom. The two paths differ in whether Ga136–H287 changes, so some of the functionals' spread may come from that.", "HSE06": 0.05, "HISS": 0.06, "LC-ωPBE": 0.07, "r²SCAN": 0.05, "r²SCAN+rVV10": 0.05, "RPBE": 0.06}, {"member": "HF", "note": "In HSE06 and r²SCAN the H that is given off ends bonded to Ga136, and not as a free atom. In r²SCAN another route's start, with the reactants placed otherwise, lies 0.25 eV under this one's, so the barrier from there is that much higher.", "HSE06": 0.87, "HISS": 0.87, "LC-ωPBE": 0.75, "r²SCAN": 0.76, "r²SCAN+rVV10": 0.77, "RPBE": 0.82}, {"member": "H₂", "note": "In HSE06 the end reacted as it relaxed, so it was relaxed again with H286–H287 held apart, at about a learned potential's distance. It is no minimum, and energies that count from it depend on that distance.", "HSE06": 0.67, "HISS": 0.68, "LC-ωPBE": 0.58, "r²SCAN": 0.63, "r²SCAN+rVV10": 0.62, "RPBE": 0.69}], "agreement": {"margin": 0.05, "all methods": {"on_each_member's_sign": {"agree": 2, "disagree": 0, "too_close_to_tell": 1}, "on_each_pair's_order": {"agree": 3, "disagree": 0}}, "HISS against HSE06": {"on_each_member's_sign": {"agree": 2, "disagree": 0, "too_close_to_tell": 1}, "on_each_pair's_order": {"agree": 3, "disagree": 0}, "mean_difference": 0.00667, "mean_absolute_difference_as_percent_of_the_mean_size": 1.3, "mean_absolute_difference_in_changes_between_members_as_percent_of_their_mean_size": 1.2}, "LC-ωPBE against HSE06": {"on_each_member's_sign": {"agree": 2, "disagree": 0, "too_close_to_tell": 1}, "on_each_pair's_order": {"agree": 3, "disagree": 0}, "mean_difference": -0.0633, "mean_absolute_difference_as_percent_of_the_mean_size": 14.5, "mean_absolute_difference_in_changes_between_members_as_percent_of_their_mean_size": 17.1}, "r²SCAN against HSE06": {"on_each_member's_sign": {"agree": 2, "disagree": 0, "too_close_to_tell": 1}, "on_each_pair's_order": {"agree": 3, "disagree": 0}, "mean_difference": -0.05, "mean_absolute_difference_as_percent_of_the_mean_size": 9.4, "mean_absolute_difference_in_changes_between_members_as_percent_of_their_mean_size": 13.4}, "r²SCAN+rVV10 against HSE06": {"on_each_member's_sign": {"agree": 2, "disagree": 0, "too_close_to_tell": 1}, "on_each_pair's_order": {"agree": 3, "disagree": 0}, "mean_difference": -0.05, "mean_absolute_difference_as_percent_of_the_mean_size": 9.4, "mean_absolute_difference_in_changes_between_members_as_percent_of_their_mean_size": 12.2}, "RPBE against HSE06": {"on_each_member's_sign": {"agree": 2, "disagree": 0, "too_close_to_tell": 1}, "on_each_pair's_order": {"agree": 3, "disagree": 0}, "mean_difference": -0.00667, "mean_absolute_difference_as_percent_of_the_mean_size": 5.0, "mean_absolute_difference_in_changes_between_members_as_percent_of_their_mean_size": 8.5}}}, {"quantity": "the reverse barrier, in eV", "methods_and_checks": ["Plane-wave PAW DFT, with waves that fade out about a cutoff of 510 eV and end at 561, the one k-point (¼, ¼, ¼) and 0.01 eV of Gaussian smearing. A learned potential proposed each route, and r²SCAN and HSE06 each relaxed its ends and its elastic band, unless a member's note says otherwise. The other hybrids are single points on HSE06's path, and the other functionals on r²SCAN's. Each member has its own lowest route, so the partner atoms can differ, as well as what the series changes. A route has a start and an end. Each is this route's own local minimum, with the reactants or the products side by side, and their lowest form can lie well under it. A site alone was relaxed once from the clean stack's structure, with no search for lower forms. Against 10 measured activation energies of H₂'s reaction with dangling bonds and of the H's loss, with zero-point terms, HSE06 was 0.35 eV off on average (16% of their size). That missed our marks, but beat predicting no change between like cases. The others' mean misses were: HISS 0.36 eV (17%), r²SCAN 0.39 eV (18%). At the Si and Ge of a channel, its barriers counted from H₂ in the gas were on average 0.33 eV too low (21%), and its energies to free an H atom 0.48 eV too high (18%). Some of the measured barriers count from H₂ dissolved in the oxide, which could move that first error by 0.1 eV (6%) either way. Those are all in Si, SiGe, SiC or SiO₂, and no other material's, passivant's or step's energy was checked. On Al₂O₃ on Al₀.₂₅Ga₀.₇₅N(0001): The disorder of so small a cell leaves a built-in field of about 0.6 V/nm in the film, in HSE06, which shifts its levels with depth. The Al₂O₃ has partly ordered, following the crystal, with its O in five planes, so it is no true glass, though its band edges are taken as the glass's."], "members": [{"member": "HCl", "note": "In r²SCAN the H that is given off ends bonded to Ga136, and not as a free atom. The two paths differ in whether Ga136–H287 changes, so some of the functionals' spread may come from that.", "HSE06": 0.52, "HISS": 0.62, "LC-ωPBE": 0.64, "r²SCAN": 0.62, "r²SCAN+rVV10": 0.61, "RPBE": 0.39}, {"member": "HF", "note": "In HSE06 and r²SCAN the H that is given off ends bonded to Ga136, and not as a free atom. In r²SCAN another route's start, with the reactants placed otherwise, lies 0.25 eV under this one's, so the barrier from there is that much higher.", "HSE06": 0.6, "HISS": 0.7, "LC-ωPBE": 0.65, "r²SCAN": 0.62, "r²SCAN+rVV10": 0.62, "RPBE": 0.4}, {"member": "H₂", "note": "In HSE06 the end reacted as it relaxed, so it was relaxed again with H286–H287 held apart, at about a learned potential's distance. It is no minimum, and energies that count from it depend on that distance.", "HSE06": 0.08, "HISS": 0.12, "LC-ωPBE": 0.11, "r²SCAN": 0.07, "r²SCAN+rVV10": 0.07, "RPBE": 0.03}, {"member": "H₂O", "note": "In HSE06 and r²SCAN the H that is given off ends bonded to Ga136, and not as a free atom.", "HSE06": 0.42, "HISS": 0.51, "LC-ωPBE": 0.56, "r²SCAN": 0.5, "r²SCAN+rVV10": 0.49, "RPBE": 0.36}, {"member": "NH₃", "note": "In HSE06 and r²SCAN the H that is given off ends bonded to Ga136, and not as a free atom.", "HSE06": 0.4, "HISS": 0.4, "LC-ωPBE": 0.44, "r²SCAN": 0.38, "r²SCAN+rVV10": 0.38, "RPBE": 0.34}], "agreement": {"margin": 0.05, "all methods": {"on_each_member's_sign": {"agree": 4, "disagree": 0, "too_close_to_tell": 1}, "on_each_pair's_order": {"agree": 5, "disagree": 0, "too_close_to_tell": 5}}, "HISS against HSE06": {"on_each_member's_sign": {"agree": 5, "disagree": 0}, "on_each_pair's_order": {"agree": 9, "disagree": 0, "too_close_to_tell": 1}, "mean_difference": 0.066, "mean_absolute_difference_as_percent_of_the_mean_size": 16.3, "mean_absolute_difference_in_changes_between_members_as_percent_of_their_mean_size": 22.4}, "LC-ωPBE against HSE06": {"on_each_member's_sign": {"agree": 5, "disagree": 0}, "on_each_pair's_order": {"agree": 8, "disagree": 0, "too_close_to_tell": 2}, "mean_difference": 0.076, "mean_absolute_difference_as_percent_of_the_mean_size": 18.8, "mean_absolute_difference_in_changes_between_members_as_percent_of_their_mean_size": 25.9}, "r²SCAN against HSE06": {"on_each_member's_sign": {"agree": 5, "disagree": 0}, "on_each_pair's_order": {"agree": 8, "disagree": 0, "too_close_to_tell": 2}, "mean_difference": 0.034, "mean_absolute_difference_as_percent_of_the_mean_size": 11.4, "mean_absolute_difference_in_changes_between_members_as_percent_of_their_mean_size": 28.4}, "r²SCAN+rVV10 against HSE06": {"on_each_member's_sign": {"agree": 5, "disagree": 0}, "on_each_pair's_order": {"agree": 8, "disagree": 0, "too_close_to_tell": 2}, "mean_difference": 0.03, "mean_absolute_difference_as_percent_of_the_mean_size": 10.4, "mean_absolute_difference_in_changes_between_members_as_percent_of_their_mean_size": 25.9}, "RPBE against HSE06": {"on_each_member's_sign": {"agree": 4, "disagree": 0, "too_close_to_tell": 1}, "on_each_pair's_order": {"agree": 5, "disagree": 0, "too_close_to_tell": 5}, "mean_difference": -0.1, "mean_absolute_difference_as_percent_of_the_mean_size": 24.8, "mean_absolute_difference_in_changes_between_members_as_percent_of_their_mean_size": 31.9}}}, {"quantity": "the reaction energy, in eV", "methods_and_checks": ["Plane-wave PAW DFT, with waves that fade out about a cutoff of 510 eV and end at 561, the one k-point (¼, ¼, ¼) and 0.01 eV of Gaussian smearing. A learned potential proposed each route, and r²SCAN and HSE06 each relaxed its ends and its elastic band, unless a member's note says otherwise. The other hybrids are single points on HSE06's path, and the other functionals on r²SCAN's. Each member has its own lowest route, so the partner atoms can differ, as well as what the series changes. A route has a start and an end. Each is this route's own local minimum, with the reactants or the products side by side, and their lowest form can lie well under it. A site alone was relaxed once from the clean stack's structure, with no search for lower forms. Against 10 measured activation energies of H₂'s reaction with dangling bonds and of the H's loss, with zero-point terms, HSE06 was 0.35 eV off on average (16% of their size). That missed our marks, but beat predicting no change between like cases. The others' mean misses were: HISS 0.36 eV (17%), r²SCAN 0.39 eV (18%). At the Si and Ge of a channel, its barriers counted from H₂ in the gas were on average 0.33 eV too low (21%), and its energies to free an H atom 0.48 eV too high (18%). Some of the measured barriers count from H₂ dissolved in the oxide, which could move that first error by 0.1 eV (6%) either way. Those are all in Si, SiGe, SiC or SiO₂, and no other material's, passivant's or step's energy was checked. On Al₂O₃ on Al₀.₂₅Ga₀.₇₅N(0001): The disorder of so small a cell leaves a built-in field of about 0.6 V/nm in the film, in HSE06, which shifts its levels with depth. The Al₂O₃ has partly ordered, following the crystal, with its O in five planes, so it is no true glass, though its band edges are taken as the glass's."], "members": [{"member": "HCl", "note": "In r²SCAN the H that is given off ends bonded to Ga136, and not as a free atom. The two paths differ in whether Ga136–H287 changes, so some of the functionals' spread may come from that.", "HSE06": -0.46, "HISS": -0.55, "LC-ωPBE": -0.57, "r²SCAN": -0.57, "r²SCAN+rVV10": -0.56, "RPBE": -0.33}, {"member": "HF", "note": "In HSE06 and r²SCAN the H that is given off ends bonded to Ga136, and not as a free atom. In r²SCAN another route's start, with the reactants placed otherwise, lies 0.25 eV under this one's, so the barrier from there is that much higher.", "HSE06": 0.28, "HISS": 0.17, "LC-ωPBE": 0.1, "r²SCAN": 0.14, "r²SCAN+rVV10": 0.15, "RPBE": 0.43}, {"member": "H₂", "note": "In HSE06 the end reacted as it relaxed, so it was relaxed again with H286–H287 held apart, at about a learned potential's distance. It is no minimum, and energies that count from it depend on that distance.", "HSE06": 0.59, "HISS": 0.56, "LC-ωPBE": 0.47, "r²SCAN": 0.56, "r²SCAN+rVV10": 0.55, "RPBE": 0.66}], "agreement": {"margin": 0.05, "all methods": {"on_each_member's_sign": {"agree": 3, "disagree": 0}, "on_each_pair's_order": {"agree": 3, "disagree": 0}}, "HISS against HSE06": {"on_each_member's_sign": {"agree": 3, "disagree": 0}, "on_each_pair's_order": {"agree": 3, "disagree": 0}, "mean_difference": -0.0767, "mean_absolute_difference_as_percent_of_the_mean_size": 17.3, "mean_absolute_difference_in_changes_between_members_as_percent_of_their_mean_size": 7.6}, "LC-ωPBE against HSE06": {"on_each_member's_sign": {"agree": 3, "disagree": 0}, "on_each_pair's_order": {"agree": 3, "disagree": 0}, "mean_difference": -0.137, "mean_absolute_difference_as_percent_of_the_mean_size": 30.8, "mean_absolute_difference_in_changes_between_members_as_percent_of_their_mean_size": 6.7}, "r²SCAN against HSE06": {"on_each_member's_sign": {"agree": 3, "disagree": 0}, "on_each_pair's_order": {"agree": 3, "disagree": 0}, "mean_difference": -0.0933, "mean_absolute_difference_as_percent_of_the_mean_size": 21.1, "mean_absolute_difference_in_changes_between_members_as_percent_of_their_mean_size": 10.5}, "r²SCAN+rVV10 against HSE06": {"on_each_member's_sign": {"agree": 3, "disagree": 0}, "on_each_pair's_order": {"agree": 3, "disagree": 0}, "mean_difference": -0.09, "mean_absolute_difference_as_percent_of_the_mean_size": 20.3, "mean_absolute_difference_in_changes_between_members_as_percent_of_their_mean_size": 8.6}, "RPBE against HSE06": {"on_each_member's_sign": {"agree": 3, "disagree": 0}, "on_each_pair's_order": {"agree": 3, "disagree": 0}, "mean_difference": 0.117, "mean_absolute_difference_as_percent_of_the_mean_size": 26.3, "mean_absolute_difference_in_changes_between_members_as_percent_of_their_mean_size": 7.6}}}, {"quantity": "the top's height over the separated reactants, with the site neutral, any molecule in the gas and any carrier at the band edge of Al₀.₂₅Ga₀.₇₅N, in eV", "methods_and_checks": ["Plane-wave PAW DFT, with waves that fade out about a cutoff of 510 eV and end at 561, the one k-point (¼, ¼, ¼) and 0.01 eV of Gaussian smearing. A learned potential proposed each route, and r²SCAN and HSE06 each relaxed its ends and its elastic band, unless a member's note says otherwise. The other hybrids are single points on HSE06's path, and the other functionals on r²SCAN's. Each member has its own lowest route, so the partner atoms can differ, as well as what the series changes. A route has a start and an end. Each is this route's own local minimum, with the reactants or the products side by side, and their lowest form can lie well under it. A site alone was relaxed once from the clean stack's structure, with no search for lower forms. Against 10 measured activation energies of H₂'s reaction with dangling bonds and of the H's loss, with zero-point terms, HSE06 was 0.35 eV off on average (16% of their size). That missed our marks, but beat predicting no change between like cases. The others' mean misses were: HISS 0.36 eV (17%), r²SCAN 0.39 eV (18%). At the Si and Ge of a channel, its barriers counted from H₂ in the gas were on average 0.33 eV too low (21%), and its energies to free an H atom 0.48 eV too high (18%). Some of the measured barriers count from H₂ dissolved in the oxide, which could move that first error by 0.1 eV (6%) either way. Those are all in Si, SiGe, SiC or SiO₂, and no other material's, passivant's or step's energy was checked. On Al₂O₃ on Al₀.₂₅Ga₀.₇₅N(0001): The disorder of so small a cell leaves a built-in field of about 0.6 V/nm in the film, in HSE06, which shifts its levels with depth. The Al₂O₃ has partly ordered, following the crystal, with its O in five planes, so it is no true glass, though its band edges are taken as the glass's."], "members": [{"member": "HCl", "note": "In r²SCAN the H that is given off ends bonded to Ga136, and not as a free atom. The two paths differ in whether Ga136–H287 changes, so some of the functionals' spread may come from that.", "HSE06": 2.36, "HISS": 2.3, "LC-ωPBE": 2.29, "r²SCAN": 2.12, "r²SCAN+rVV10": 1.73, "RPBE": 3.13}, {"member": "HF", "note": "In HSE06 and r²SCAN the H that is given off ends bonded to Ga136, and not as a free atom. In r²SCAN another route's start, with the reactants placed otherwise, lies 0.25 eV under this one's, so the barrier from there is that much higher.", "HSE06": 1.35, "HISS": 1.32, "LC-ωPBE": 1.22, "r²SCAN": 1.02, "r²SCAN+rVV10": 0.82, "RPBE": 1.76}, {"member": "H₂", "note": "In HSE06 the end reacted as it relaxed, so it was relaxed again with H286–H287 held apart, at about a learned potential's distance. It is no minimum, and energies that count from it depend on that distance.", "HSE06": 1.58, "HISS": 1.54, "LC-ωPBE": 1.49, "r²SCAN": 1.48, "r²SCAN+rVV10": 1.36, "RPBE": 1.98}, {"member": "H₂O", "note": "In HSE06 and r²SCAN the H that is given off ends bonded to Ga136, and not as a free atom.", "HSE06": 1.64, "HISS": 1.59, "LC-ωPBE": 1.55, "r²SCAN": 1.34, "r²SCAN+rVV10": 1.09, "RPBE": 2.3}, {"member": "NH₃", "note": "In HSE06 and r²SCAN the H that is given off ends bonded to Ga136, and not as a free atom.", "HSE06": 2.38, "HISS": 2.28, "LC-ωPBE": 2.17, "r²SCAN": 2.03, "r²SCAN+rVV10": 1.7, "RPBE": 3.11}], "agreement": {"margin": 0.05, "all methods": {"on_each_member's_sign": {"agree": 5, "disagree": 0}, "on_each_pair's_order": {"agree": 8, "disagree": 1, "too_close_to_tell": 1}}, "HISS against HSE06": {"on_each_member's_sign": {"agree": 5, "disagree": 0}, "on_each_pair's_order": {"agree": 8, "disagree": 0, "too_close_to_tell": 2}, "mean_difference": -0.056, "mean_absolute_difference_as_percent_of_the_mean_size": 3.0, "mean_absolute_difference_in_changes_between_members_as_percent_of_their_mean_size": 5.6}, "LC-ωPBE against HSE06": {"on_each_member's_sign": {"agree": 5, "disagree": 0}, "on_each_pair's_order": {"agree": 9, "disagree": 0, "too_close_to_tell": 1}, "mean_difference": -0.118, "mean_absolute_difference_as_percent_of_the_mean_size": 6.3, "mean_absolute_difference_in_changes_between_members_as_percent_of_their_mean_size": 11.3}, "r²SCAN against HSE06": {"on_each_member's_sign": {"agree": 5, "disagree": 0}, "on_each_pair's_order": {"agree": 8, "disagree": 1, "too_close_to_tell": 1}, "mean_difference": -0.264, "mean_absolute_difference_as_percent_of_the_mean_size": 14.2, "mean_absolute_difference_in_changes_between_members_as_percent_of_their_mean_size": 20.8}, "r²SCAN+rVV10 against HSE06": {"on_each_member's_sign": {"agree": 5, "disagree": 0}, "on_each_pair's_order": {"agree": 8, "disagree": 1, "too_close_to_tell": 1}, "mean_difference": -0.522, "mean_absolute_difference_as_percent_of_the_mean_size": 28.0, "mean_absolute_difference_in_changes_between_members_as_percent_of_their_mean_size": 35.9}, "RPBE against HSE06": {"on_each_member's_sign": {"agree": 5, "disagree": 0}, "on_each_pair's_order": {"agree": 9, "disagree": 0, "too_close_to_tell": 1}, "mean_difference": 0.594, "mean_absolute_difference_as_percent_of_the_mean_size": 31.9, "mean_absolute_difference_in_changes_between_members_as_percent_of_their_mean_size": 37.3}}}, {"quantity": "the reaction energy between the separated reactants and products, in eV", "methods_and_checks": ["Plane-wave PAW DFT, with waves that fade out about a cutoff of 510 eV and end at 561, the one k-point (¼, ¼, ¼) and 0.01 eV of Gaussian smearing. A learned potential proposed each route, and r²SCAN and HSE06 each relaxed its ends and its elastic band, unless a member's note says otherwise. The other hybrids are single points on HSE06's path, and the other functionals on r²SCAN's. Each member has its own lowest route, so the partner atoms can differ, as well as what the series changes. A route has a start and an end. Each is this route's own local minimum, with the reactants or the products side by side, and their lowest form can lie well under it. A site alone was relaxed once from the clean stack's structure, with no search for lower forms. Against 10 measured activation energies of H₂'s reaction with dangling bonds and of the H's loss, with zero-point terms, HSE06 was 0.35 eV off on average (16% of their size). That missed our marks, but beat predicting no change between like cases. The others' mean misses were: HISS 0.36 eV (17%), r²SCAN 0.39 eV (18%). At the Si and Ge of a channel, its barriers counted from H₂ in the gas were on average 0.33 eV too low (21%), and its energies to free an H atom 0.48 eV too high (18%). Some of the measured barriers count from H₂ dissolved in the oxide, which could move that first error by 0.1 eV (6%) either way. Those are all in Si, SiGe, SiC or SiO₂, and no other material's, passivant's or step's energy was checked. On Al₂O₃ on Al₀.₂₅Ga₀.₇₅N(0001): The disorder of so small a cell leaves a built-in field of about 0.6 V/nm in the film, in HSE06, which shifts its levels with depth. The Al₂O₃ has partly ordered, following the crystal, with its O in five planes, so it is no true glass, though its band edges are taken as the glass's."], "members": [{"member": "HCl", "note": "In r²SCAN the H that is given off ends bonded to Ga136, and not as a free atom. The two paths differ in whether Ga136–H287 changes, so some of the functionals' spread may come from that.", "HSE06": 1.64, "HISS": 1.41, "LC-ωPBE": 1.36, "r²SCAN": 1.51, "r²SCAN+rVV10": 1.21, "RPBE": 2.47}, {"member": "HF", "note": "In HSE06 and r²SCAN the H that is given off ends bonded to Ga136, and not as a free atom. In r²SCAN another route's start, with the reactants placed otherwise, lies 0.25 eV under this one's, so the barrier from there is that much higher.", "HSE06": 0.49, "HISS": 0.27, "LC-ωPBE": 0.23, "r²SCAN": 0.35, "r²SCAN+rVV10": 0.25, "RPBE": 1.01}, {"member": "H₂", "note": "In HSE06 the end reacted as it relaxed, so it was relaxed again with H286–H287 held apart, at about a learned potential's distance. It is no minimum, and energies that count from it depend on that distance.", "HSE06": 1.3, "HISS": 1.17, "LC-ωPBE": 1.12, "r²SCAN": 1.41, "r²SCAN+rVV10": 1.37, "RPBE": 1.65}], "agreement": {"margin": 0.05, "all methods": {"on_each_member's_sign": {"agree": 3, "disagree": 0}, "on_each_pair's_order": {"agree": 2, "disagree": 1}}, "HISS against HSE06": {"on_each_member's_sign": {"agree": 3, "disagree": 0}, "on_each_pair's_order": {"agree": 3, "disagree": 0}, "mean_difference": -0.193, "mean_absolute_difference_as_percent_of_the_mean_size": 16.9, "mean_absolute_difference_in_changes_between_members_as_percent_of_their_mean_size": 8.7}, "LC-ωPBE against HSE06": {"on_each_member's_sign": {"agree": 3, "disagree": 0}, "on_each_pair's_order": {"agree": 3, "disagree": 0}, "mean_difference": -0.24, "mean_absolute_difference_as_percent_of_the_mean_size": 21.0, "mean_absolute_difference_in_changes_between_members_as_percent_of_their_mean_size": 8.7}, "r²SCAN against HSE06": {"on_each_member's_sign": {"agree": 3, "disagree": 0}, "on_each_pair's_order": {"agree": 3, "disagree": 0}, "mean_difference": -0.0533, "mean_absolute_difference_as_percent_of_the_mean_size": 11.1, "mean_absolute_difference_in_changes_between_members_as_percent_of_their_mean_size": 21.7}, "r²SCAN+rVV10 against HSE06": {"on_each_member's_sign": {"agree": 3, "disagree": 0}, "on_each_pair's_order": {"agree": 2, "disagree": 1}, "mean_difference": -0.2, "mean_absolute_difference_as_percent_of_the_mean_size": 21.6, "mean_absolute_difference_in_changes_between_members_as_percent_of_their_mean_size": 43.5}, "RPBE against HSE06": {"on_each_member's_sign": {"agree": 3, "disagree": 0}, "on_each_pair's_order": {"agree": 3, "disagree": 0}, "mean_difference": 0.567, "mean_absolute_difference_as_percent_of_the_mean_size": 49.6, "mean_absolute_difference_in_changes_between_members_as_percent_of_their_mean_size": 41.7}}}]}